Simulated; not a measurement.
{"material": "amorphous SiO₂/largely crystalline HfO₂ with an oxide layer of 50% Al and 50% Dy", "family": "dipole layers between amorphous silica and largely crystalline hafnia", "design": {"dopant": "Al", "codopant": "Dy", "share": 50}, "added_cations_1e14_per_cm2": {"Al": 3.63, "Dy": 3.63}, "method": "Learned potentials made this structure. NEP89 quenched the two films, and PET-MAD relaxed them, and then, with every mass set to 25 u, melted the middle of the stack at 5000 K, held it at 3200 K for 4.5 ps, cooled it to 1400 K in 9 ps and then to 100 K, and relaxed it. r²SCAN in our DFT code at 500 eV (PAW, Γ point, dipole correction) then relaxed it for up to 12 steps, towards 0.12 eV/Å. Atoms tagged 0 stayed where the potentials put them, and those tagged 2 moved as one body. The undoped stacks' and crystalline oxides' values were calculated beforehand in our DFT code, with the same PAW files. A threshold shift is the vacuum step of a blank, which is the same stack with a layer of HfO₂, less this stack's. The learned potential is poor for open 4f shells, so it melted Y in place of Dy, and only the DFT relaxation tells the two apart. There Dy is trivalent, with its 4f electrons held in the core, so their levels are left out of the gap.", "check_against_measurements": "This method missed its check: for six elements, differences between mean shifts were 0.32 V off, where 0.25 was allowed and predicting no change gives 0.44. That supports a large change's direction, and not its size. The other quantities are unchecked. Measured with Al alone, in other stacks: +40 mV for each 10¹⁴/cm² (Suarez-Segovia et al., IEEE Electron Device Letters), and +0.12 V for 0.56 nm of its oxide (Zheng et al., IEEE Transactions on Electron Devices, 2022). Measured with Dy alone, in other stacks: about −0.25 V from a 1 nm cap, of which an unknown share reached the interface (Van Elshocht et al., Journal of Vacuum Science and Technology B 27, 209, 2009).", "limits": "There is no silicon channel, gate metal or fixed charge, and the layer was put at the interface by hand. The potentials have no explicit long-range electrostatics. PET-MAD's energies favour large dipoles more than r²SCAN's do, so it probably exaggerates differences between layers. The slab's free faces can set its gap. The melt's height is fixed by an assumed volume for each oxide, which the added thickness mostly repeats.", "note": "This is one small glass. Its step scatters from glass to glass by 0.6 to 1.2 V, depending on the layer, so only the mean of many is a prediction. A state's shares are as our DFT code divides it among the atoms, and another division would give other shares.", "caution": "Some of these results are doubtful; see the notes after them.", "zero_of_the_shifts": "The blank only adds HfO₂ to HfO₂, which should shift nothing, yet its vacuum step lies 0.26 ± 0.05 V from that of the stack with no layer, for an unknown cause. So the zero of these shifts is unsure by about that much, and those from the blank were mostly more negative than the measured ones. This layer's mean shift is negative from the blank and positive from the stack with no layer, so the calculation doesn't show which way it moves a threshold.", "threshold_shift_of_all_cells_V": {"mean": -0.203, "standard_error": 0.077, "cells": 127, "mean_from_the_stack_with_no_layer": 0.067}, "r2SCAN": {"vacuum_step_hafnia_less_silica_eV": -2.303, "slab_gap_eV": 3.53, "highest_filled_state_shares": {"Si": 0.04, "O": 0.95, "Hf": 0.0, "Al": 0.01, "Dy": 0.0}, "lowest_empty_state_shares": {"Si": 0.0, "O": 0.39, "Hf": 0.61, "Al": 0.0, "Dy": 0.0}, "threshold_shift_V": 0.39, "largest_force_left_eV_per_angstrom": 0.076, "dopants": {"Al": {"effective_coordination_number": 4.1, "oxygen_bond_angstrom": 1.794, "share_of_its_oxygens_on_Si": 0.53, "share_of_its_oxygens_on_Hf": 0.4}, "Dy": {"effective_coordination_number": 5.47, "oxygen_bond_angstrom": 2.296, "share_of_its_oxygens_on_Si": 0.38, "share_of_its_oxygens_on_Hf": 0.62}}, "Si_O_Si_bridges": 44, "oxygens_on_one_Si": 9, "O_O_bonds": 0}, "structure_from_the_learned_potentials": {"cell_angstrom": [10.5, 10.5, 29.0], "elements": "Si Si O O O O Si Si O Si Si Si O O Si O O O O O Si Si Si O Si Si O O Si Si O Si O O O O O Si Si O O O O O O O O O O O Si O Si O O O Si O O O Si O O O O O O O O Si Si O O O O O O O O Hf Hf O Hf Hf O O Hf O O Hf Hf O O O Hf O O O O O O O Hf O O Hf Hf Hf Hf O O Hf Hf O O O Hf Hf O O O O O O Hf O O Hf Hf O O O O Hf O O Hf O O O Hf O Hf O Al Dy Dy O Al O Dy O O O O O O Al O O O Dy Al O", "tags": "01010001011101111101010101100000111011110001101110110101101000011001101012222211222222211221121212121111111222211221222111212212121221111122111111111111111111111111", "positions_angstrom": [[0.085, 1.847, 6.38], [0.984, 8.053, 9.356], [5.733, 1.923, 9.042], [2.398, 4.828, 11.962], [9.48, 2.924, 5.748], [9.494, 8.159, 6.32], [8.336, 3.964, 6.375], [3.192, 0.87, 12.817], [6.788, 7.422, 6.09], [3.17, 3.495, 11.538], [6.893, 1.684, 10.118], [2.108, 8.552, 12.165], [6.843, 3.628, 5.801], [7.774, 9.94, 12.941], [4.984, 7.523, 11.256], [6.706, 4.366, 13.426], [6.144, 8.286, 12.052], [3.267, 0.954, 14.473], [8.656, 5.58, 6.271], [5.68, 10.21, 14.126], [0.212, 9.227, 6.671], [9.447, 4.556, 11.26], [4.4, 2.756, 8.647], [5.124, 10.075, 16.538], [8.275, 7.118, 6.751], [8.771, 6.97, 9.833], [1.218, 8.677, 10.824], [4.267, 8.167, 5.308], [3.259, 9.254, 6.058], [3.869, 7.798, 8.427], [1.657, 8.867, 5.947], [5.261, 3.991, 6.062], [4.546, 3.572, 12.421], [8.357, 5.531, 10.479], [2.445, 2.141, 12.135], [4.216, 2.88, 5.437], [3.568, 7.974, 11.84], [6.273, 0.294, 12.645], [4.932, 6.821, 15.208], [3.575, 3.297, 9.959], [1.594, 2.156, 5.83], [10.28, 0.24, 6.184], [2.362, 7.375, 8.855], [4.896, 7.864, 9.681], [1.525, 7.534, 13.293], [8.092, 7.309, 8.372], [8.355, 1.571, 9.43], [2.202, 10.062, 12.737], [6.844, 3.02, 11.068], [3.715, 9.208, 7.629], [7.373, 3.09, 12.59], [8.482, 8.108, 10.958], [5.203, 6.975, 5.987], [8.913, 3.515, 12.441], [8.313, 3.641, 7.956], [4.632, 0.643, 12.176], [7.762, 8.417, 12.399], [0.012, 2.103, 7.981], [10.357, 6.914, 9.466], [4.516, 6.73, 7.427], [3.172, 1.799, 6.108], [5.078, 5.465, 5.362], [3.427, 1.845, 7.718], [10.387, 5.536, 12.068], [9.997, 3.59, 10.06], [3.462, 0.288, 5.551], [4.916, 3.97, 7.674], [8.109, 2.5, 15.973], [6.688, 0.396, 11.019], [9.313, 2.744, 8.849], [5.273, 4.943, 12.807], [0.502, 9.185, 8.289], [5.411, 2.446, 16.6], [4.24, 4.335, 21.879], [1.763, 2.58, 23.637], [4.572, 6.084, 23.691], [9.822, 2.577, 23.691], [1.763, 6.082, 23.637], [2.72, 7.743, 18.07], [9.491, 6.119, 18.237], [3.129, 9.581, 22.164], [7.012, 9.583, 23.635], [5.717, 7.83, 23.265], [0.465, 4.327, 23.266], [4.239, 0.832, 21.88], [1.712, 7.832, 21.678], [0.464, 7.828, 23.265], [0.135, 7.885, 17.735], [0.363, 2.67, 19.122], [0.468, 0.828, 23.267], [8.38, 9.58, 22.164], [2.863, 6.073, 20.031], [5.672, 2.772, 19.692], [9.492, 0.829, 21.879], [4.318, 2.508, 18.254], [6.962, 7.828, 21.678], [2.762, 9.656, 19.906], [1.763, 9.58, 23.637], [0.185, 9.671, 19.614], [7.014, 6.083, 23.638], [5.186, 8.1, 18.581], [8.492, 9.117, 16.04], [6.943, 4.36, 19.546], [4.664, 5.642, 14.12], [8.161, 2.545, 19.975], [1.358, 7.93, 19.555], [1.598, 4.369, 19.455], [3.128, 6.084, 22.164], [5.714, 0.831, 23.266], [4.571, 9.581, 23.69], [7.01, 2.58, 23.636], [3.866, 9.596, 18.015], [9.22, 9.443, 17.978], [9.822, 6.078, 23.689], [1.712, 4.331, 21.681], [2.769, 2.528, 20.061], [8.379, 2.578, 22.165], [8.379, 6.079, 22.163], [4.569, 2.584, 23.692], [8.101, 7.657, 18.104], [3.208, 4.251, 18.209], [0.006, 0.577, 17.424], [9.49, 4.327, 21.88], [0.694, 5.109, 17.566], [3.129, 2.583, 22.164], [6.962, 0.83, 21.679], [3.976, 6.324, 16.432], [5.714, 4.332, 23.267], [9.329, 2.38, 17.587], [6.959, 4.332, 21.681], [8.196, 6.033, 20.009], [1.712, 0.833, 21.679], [9.49, 7.83, 21.876], [6.818, 7.664, 19.635], [7.97, 0.73, 17.902], [5.65, 6.007, 19.991], [6.856, 0.97, 19.628], [5.807, 4.806, 17.872], [4.24, 7.833, 21.877], [9.822, 9.578, 23.69], [1.414, 0.923, 19.541], [0.334, 6.131, 19.787], [4.238, 6.12, 18.492], [7.82, 9.566, 19.909], [0.172, 4.747, 15.897], [2.043, 7.42, 15.878], [1.597, 1.141, 15.988], [8.261, 7.464, 13.593], [8.188, 7.436, 15.333], [8.43, 4.28, 17.998], [6.748, 4.158, 16.024], [0.216, 2.965, 16.109], [1.263, 5.448, 14.756], [4.094, 8.115, 14.728], [5.289, 5.941, 11.545], [2.574, 9.59, 16.165], [5.05, 0.504, 18.959], [4.177, 9.888, 15.052], [2.718, 1.117, 17.881], [9.205, 5.972, 15.996], [6.498, 6.783, 15.62], [6.979, 0.552, 15.68], [1.306, 5.753, 12.988], [6.915, 1.749, 13.381]]}, "structure_after_r2SCAN": {"cell_angstrom": [10.5, 10.5, 29.0], "elements": "Si Si O O O O Si Si O Si Si Si O O Si O O O O O Si Si Si O Si Si O O Si Si O Si O O O O O Si Si O O O O O O O O O O O Si O Si O O O Si O O O Si O O O O O O O O Si Si O O O O O O O O Hf Hf O Hf Hf O O Hf O O Hf Hf O O O Hf O O O O O O O Hf O O Hf Hf Hf Hf O O Hf Hf O O O Hf Hf O O O O O O Hf O O Hf Hf O O O O Hf O O Hf O O O Hf O Hf O Al Dy Dy O Al O Dy O O O O O O Al O O O Dy Al O", "tags": "01010001011101111101010101100000111011110001101110110101101000011001101012222211222222211221121212121111111222211221222111212212121221111122111111111111111111111111", "positions_angstrom": [[0.085, 1.847, 6.38], [0.983, 8.052, 9.341], [5.733, 1.923, 9.042], [2.387, 4.853, 11.902], [9.48, 2.924, 5.748], [9.494, 8.159, 6.32], [8.336, 3.964, 6.375], [3.202, 0.919, 12.706], [6.788, 7.422, 6.09], [3.129, 3.507, 11.479], [6.908, 1.664, 10.078], [2.148, 8.545, 12.107], [6.843, 3.628, 5.801], [7.733, 9.932, 12.915], [4.999, 7.476, 11.196], [6.668, 4.351, 13.352], [6.149, 8.217, 12.024], [3.264, 1.057, 14.354], [8.656, 5.58, 6.271], [5.594, 10.202, 13.978], [0.212, 9.227, 6.671], [9.435, 4.57, 11.242], [4.4, 2.756, 8.647], [5.066, 10.124, 16.386], [8.275, 7.118, 6.751], [8.779, 6.976, 9.814], [1.227, 8.699, 10.8], [4.267, 8.167, 5.308], [3.259, 9.254, 6.058], [3.869, 7.798, 8.427], [1.657, 8.867, 5.947], [5.261, 3.991, 6.062], [4.492, 3.552, 12.39], [8.345, 5.548, 10.478], [2.385, 2.143, 12.024], [4.216, 2.88, 5.437], [3.571, 7.887, 11.786], [6.245, 0.298, 12.547], [4.895, 6.869, 15.06], [3.566, 3.328, 9.924], [1.594, 2.156, 5.83], [10.28, 0.24, 6.184], [2.362, 7.375, 8.855], [4.924, 7.892, 9.648], [1.53, 7.557, 13.244], [8.092, 7.309, 8.372], [8.376, 1.554, 9.416], [2.306, 10.042, 12.693], [6.854, 3.0, 11.03], [3.715, 9.208, 7.629], [7.377, 3.077, 12.546], [8.492, 8.143, 10.906], [5.203, 6.975, 5.987], [8.91, 3.525, 12.433], [8.313, 3.641, 7.956], [4.634, 0.726, 12.038], [7.763, 8.42, 12.34], [0.012, 2.103, 7.981], [10.368, 6.902, 9.466], [4.516, 6.73, 7.427], [3.172, 1.799, 6.108], [5.078, 5.465, 5.362], [3.427, 1.845, 7.718], [10.369, 5.548, 12.051], [9.989, 3.596, 10.059], [3.462, 0.288, 5.551], [4.916, 3.97, 7.674], [8.021, 2.54, 15.788], [6.712, 0.355, 10.953], [9.313, 2.744, 8.849], [5.248, 4.92, 12.704], [0.502, 9.185, 8.289], [5.32, 2.497, 16.436], [4.078, 4.419, 21.679], [1.601, 2.664, 23.436], [4.41, 6.169, 23.49], [9.66, 2.661, 23.491], [1.601, 6.166, 23.437], [2.62, 7.802, 17.866], [9.375, 6.188, 18.071], [2.967, 9.666, 21.964], [6.85, 9.667, 23.435], [5.555, 7.915, 23.065], [0.304, 4.411, 23.066], [4.078, 0.917, 21.68], [1.55, 7.916, 21.478], [0.303, 7.912, 23.065], [0.021, 7.948, 17.591], [0.238, 2.737, 18.949], [0.306, 0.912, 23.066], [8.218, 9.664, 21.963], [2.724, 6.17, 19.84], [5.552, 2.842, 19.514], [9.33, 0.913, 21.678], [4.211, 2.6, 18.064], [6.8, 7.912, 21.478], [2.643, 9.735, 19.701], [1.601, 9.664, 23.436], [0.072, 9.749, 19.44], [6.852, 6.167, 23.438], [5.07, 8.176, 18.402], [8.411, 9.194, 15.891], [6.813, 4.432, 19.346], [4.645, 5.682, 13.982], [8.027, 2.631, 19.79], [1.252, 7.988, 19.35], [1.463, 4.436, 19.264], [2.966, 6.168, 21.964], [5.553, 0.915, 23.066], [4.409, 9.665, 23.49], [6.848, 2.664, 23.435], [3.773, 9.671, 17.826], [9.123, 9.523, 17.833], [9.661, 6.162, 23.488], [1.55, 4.415, 21.48], [2.639, 2.597, 19.87], [8.217, 2.662, 21.964], [8.217, 6.163, 21.963], [4.407, 2.668, 23.492], [7.985, 7.725, 17.911], [3.079, 4.332, 18.039], [-0.082, 0.641, 17.244], [9.328, 4.411, 21.68], [0.568, 5.133, 17.439], [2.967, 2.667, 21.963], [6.8, 0.914, 21.479], [3.921, 6.359, 16.262], [5.552, 4.416, 23.067], [9.229, 2.444, 17.395], [6.798, 4.416, 21.48], [8.063, 6.107, 19.814], [1.55, 0.917, 21.479], [9.328, 7.914, 21.676], [6.699, 7.747, 19.432], [7.876, 0.799, 17.729], [5.531, 6.087, 19.796], [6.732, 1.054, 19.427], [5.654, 4.829, 17.704], [4.079, 7.917, 21.677], [9.66, 9.662, 23.49], [1.3, 0.997, 19.327], [0.201, 6.208, 19.628], [4.119, 6.188, 18.317], [7.703, 9.641, 19.725], [0.096, 4.808, 15.755], [2.016, 7.469, 15.668], [1.508, 1.204, 15.781], [8.303, 7.465, 13.509], [8.14, 7.486, 15.232], [8.284, 4.342, 17.788], [6.638, 4.175, 15.865], [0.122, 3.028, 15.942], [1.256, 5.481, 14.677], [4.041, 8.16, 14.605], [5.292, 5.881, 11.418], [2.498, 9.665, 15.979], [4.923, 0.592, 18.781], [4.099, 9.944, 14.908], [2.61, 1.212, 17.665], [9.169, 6.047, 15.864], [6.452, 6.837, 15.487], [6.948, 0.547, 15.494], [1.304, 5.777, 12.92], [6.899, 1.733, 13.315]]}, "notes_on_the_results": {"known_limit": "Where our DFT code holds a lanthanide's 4f shell in the core, it uses pslibrary's PAW files with an added f projector. That projector was set by agreement with VASP, so a repeat in VASP isn't wholly independent. "}, "run_times": ["melt and quench of 2 cells with the learned potential PET-MAD, 64 runs (164 atoms): 2,225 to 6,183 s each on 4 vCPUs (AMD EPYC, Intel Xeon).", "r²SCAN relaxation in our DFT code, 128 runs (164 atoms): 113 to 864 s each on 16 vCPUs (AMD EPYC, Intel Xeon).", "HSE06 single point in our DFT code, 4 runs (164 atoms): 510 to 821 s each on 16 vCPUs (AMD EPYC, Intel Xeon)."]}